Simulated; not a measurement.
{"formula": "SrY2Si3O10", "space_group": "P-1", "property": "electronic permittivity and Born charges", "method": {"name": "HSE06 perturbation theory, with the ions held, on the structure from r²SCAN", "program": "dft", "known_error": "In our tests of HSE06 on 19 crystals without moments, the electronic permittivity was typically 2% from the measured one, and at worst 35% too low."}, "notes": ["The indices and the reflectance, at normal incidence, hold well below the gap and above the vibrations, and the polarisability is by Clausius and Mossotti's relation. A single permittivity is a mean over directions, and the single index and the reflectance follow from the mean electronic permittivity. The principal indices are listed lowest first, and the birefringence is their spread.", "Tensors have x along a and y in the plane of a and b, and a Born tensor is that of the atom at its site's listed position, with a row for each direction of the field. An element's sites are numbered in the structure's order.", "The structure's stability wasn't tested in HSE06.", "The remaining notes are on the crystal's structure and ground state.", "The gap in r²SCAN is typically 20 to 30% too narrow, by our tests."], "structure": {"cell": {"a": 6.763, "b": 6.901, "c": 9.281, "alpha": 72.31, "beta": 86.39, "gamma": 88.05}, "sites": [["Sr", "2i", 0.0977, 0.4057, 0.3179], ["Y", "2i", 0.3406, 0.237, 0.6903], ["Y", "2i", 0.3609, 0.7458, 0.9927], ["Si", "2i", 0.1651, 0.8583, 0.3319], ["Si", "2i", 0.1726, 0.2272, 0.0412], ["Si", "2i", 0.3791, 0.755, 0.6273], ["O", "2i", 0.0303, 0.2781, 0.618], ["O", "2i", 0.0329, 0.7088, 0.0371], ["O", "2i", 0.1153, 0.0855, 0.2195], ["O", "2i", 0.2397, 0.8859, 0.4883], ["O", "2i", 0.2698, 0.5445, 0.7169], ["O", "2i", 0.3184, 0.3994, 0.0656], ["O", "2i", 0.3226, 0.1029, 0.9546], ["O", "2i", 0.3308, 0.7427, 0.2506], ["O", "2i", 0.3862, 0.8945, 0.7404], ["O", "2i", 0.4116, 0.2929, 0.4482]], "relaxed_in": "r²SCAN", "starting_structure": "a measured one from the Crystallography Open Database"}, "values": {"electronic_permittivity": 2.94, "refractive_index": 1.71, "principal_refractive_indices": [1.704, 1.714, 1.726], "birefringence": 0.022, "reflectance_below_the_gap": 0.069, "electronic_polarisability_Å3_per_formula_unit": 19.3, "electronic_permittivity_tensor": [[2.96, -0.01, -0.02], [-0.01, 2.92, 0.02], [-0.02, 0.02, 2.94]], "born_charges_e": [{"site": "Sr", "mean": 2.5, "tensor": [[2.58, -0.15, 0.02], [-0.15, 2.45, 0.03], [0.01, -0.01, 2.48]]}, {"site": "Y1", "mean": 3.73, "tensor": [[3.71, -0.17, 0.07], [-0.22, 3.75, 0.1], [0.11, -0.02, 3.74]]}, {"site": "Y2", "mean": 3.78, "tensor": [[3.9, 0.11, -0.25], [0.06, 3.77, -0.03], [-0.1, -0.04, 3.68]]}, {"site": "Si1", "mean": 3.25, "tensor": [[3.26, 0.2, -0.09], [-0.03, 3.09, -0.25], [0, -0.02, 3.4]]}, {"site": "Si2", "mean": 3.23, "tensor": [[3.49, -0.02, 0.22], [0.13, 3.03, -0.09], [-0.14, 0.02, 3.17]]}, {"site": "Si3", "mean": 3.23, "tensor": [[3.0, -0.06, -0.08], [0.2, 3.31, 0.19], [-0.09, 0.23, 3.39]]}, {"site": "O1", "mean": -1.98, "tensor": [[-2.68, -0.26, 0.05], [-0.24, -1.62, 0.08], [0.07, 0.05, -1.62]]}, {"site": "O2", "mean": -1.96, "tensor": [[-2.97, 0.05, -0.24], [0.11, -1.34, 0.09], [-0.18, 0.08, -1.56]]}, {"site": "O3", "mean": -1.88, "tensor": [[-1.25, 0.08, 0.03], [0.08, -2.04, 0.74], [0.06, 0.67, -2.36]]}, {"site": "O4", "mean": -1.85, "tensor": [[-1.71, -0.04, -0.66], [-0.01, -1.34, -0.01], [-0.66, -0.1, -2.49]]}, {"site": "O5", "mean": -1.98, "tensor": [[-1.77, -0.15, 0.14], [-0.18, -2.59, 0.2], [0.16, 0.28, -1.58]]}, {"site": "O6", "mean": -2.04, "tensor": [[-2.09, -0.19, 0.13], [-0.36, -2.56, -0.02], [0.14, -0.01, -1.48]]}, {"site": "O7", "mean": -2.04, "tensor": [[-1.84, 0.18, 0.14], [0.22, -2.25, -0.22], [0.19, -0.19, -2.01]]}, {"site": "O8", "mean": -1.99, "tensor": [[-2.27, 0.12, 0.16], [0.16, -1.68, -0.34], [0.11, -0.38, -2.03]]}, {"site": "O9", "mean": -2.06, "tensor": [[-1.21, -0.03, -0.02], [-0.03, -2.59, -0.26], [-0.02, -0.32, -2.39]]}, {"site": "O10", "mean": -1.96, "tensor": [[-2.14, 0.31, 0.39], [0.25, -1.4, -0.19], [0.34, -0.23, -2.35]]}]}, "ground_state": {"method": "r²SCAN", "program": "dft", "energy_above_hull_meV_per_atom": 0, "magnetic_order": "none"}, "run_times": {"this_property": ["HSE06 single point (32 atoms, 8 k-points): 22 s on 16 vCPUs (AMD EPYC).", "HSE06 DFPT permittivity and Born charges with their ground state (32 atoms, 8 k-points): 8.4 min on 16 vCPUs (AMD EPYC).", "Together these used 2.3 vCPU-hours."]}}